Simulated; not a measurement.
{"formula": "Zr2Au3Al4", "space_group": "Cmce", "property": "Mössbauer parameters", "of": {"nucleus": "197Au"}, "method": {"name": "r²SCAN", "program": "dft", "known_error": "Those of linear gold(I) were 11 to 38% too small, and those of square-planar gold(III) up to 1.9 mm/s off, most of all where the measured one is near zero."}, "notes": ["Spin–orbit coupling is left out, which can move the gradients at and beside Au. In our tests it moved some heavy elements' by next to nothing, and Bi's in Bi₂Se₃ by over half.", "Where the asymmetry is near 1, the signs and Vzz's axis say little.", "The line was fitted to shifts from −1.47 to +2.45 mm/s, so one outside that range may be further off."], "caution": "Some of these results are doubtful; see the notes after them.", "values": {"sites": {"Au1": {"isomer_shift_mm_per_s": null, "quadrupole_splitting_mm_per_s": 0.17, "Vzz_1e21_V_per_m2": 1.39, "asymmetry": 0.98}, "Au2": {"isomer_shift_mm_per_s": null, "quadrupole_splitting_mm_per_s": 2.0, "Vzz_1e21_V_per_m2": 16.4, "asymmetry": 0.98}}}, "structure": {"cell": {"a": 5.63, "b": 15.092, "c": 7.451}, "sites": [["Zr", "8f", 0, 0.0941, 0.3962], ["Au", "4a", 0, 0, 0], ["Au", "8e", 0.25, 0.2608, 0.25], ["Al", "8e", 0.25, 0.4325, 0.25], ["Al", "8f", 0, 0.1729, 0.0183]], "relaxed_in": "r²SCAN", "starting_structure": "a calculated one from the Alexandria database"}, "ground_state": {"method": "r²SCAN", "program": "dft", "energy_above_hull_meV_per_atom": 5, "magnetic_order": "none"}, "notes_on_the_results": {"notes": ["The parameters are for atoms at rest. Velocities are for the γ ray of 77.3 keV. The splitting has the sign of eQVzz, for the ground level's tabulated quadrupole moment Q of +547 mb (Stone, IAEA, INDC(NDS)-0833, 2021). A site's number counts its element's sites in the structure's order.", "At Au1 the isomer shift comes out as +3.99 mm/s.", "At Au1, a coarser mesh of k-points changes the quadrupole splitting by 0.03 mm/s.", "At Au1 the asymmetry is so near 1 that the quadrupole splitting and Vzz have no sign.", "At Au2 the isomer shift comes out as +3.63 mm/s.", "At Au2 the asymmetry is so near 1 that the quadrupole splitting and Vzz have no sign.", "By Löwdin's projections in the DFT code, Au1's d orbitals hold 9.49 electrons, and dxy + dx²−y² − (dxz + dyz)/2 − dz² is +0.02, with z along the axis of Vzz; Au2's d orbitals hold 9.56 electrons, and dxy + dx²−y² − (dxz + dyz)/2 − dz² is −0.03, with z along the axis of Vzz. These counts move charge from anions to cations, so they compare only between sites with like neighbours, and to about 0.03 electron. A positive imbalance makes Vzz more positive, but uneven p orbitals, which aren't counted, often outweigh it.", "The isomer shift is against a source in Pt, from the density at the nucleus by a straight line that is fitted to the measured shifts of 12 sites. It misses those by nearly a fifth of their range, so the shift isn't given as a value."]}, "run_times": {"this_property": ["r²SCAN single point with electric field gradients (18 atoms, 672 k-points): 86 s on 4 vCPUs (Intel Xeon).", "r²SCAN single point with electric field gradients on a coarser k-mesh as a check (18 atoms, 320 k-points): 84 s on 4 vCPUs (Intel Xeon).", "r²SCAN single point (18 atoms, 320 k-points): 20 s on 16 vCPUs (AMD EPYC).", "Together these used 17 vCPU-minutes."]}}